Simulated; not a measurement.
{"formula": "Ba2SiSe3S", "space_group": "P2_1/m", "property": "band gap", "method": {"name": "HSE06, without phonons or spin–orbit coupling, but for the values that name the coupling", "program": "dft", "known_error": "In our tests on 150 semiconductors to which it gave 1 to 4 eV, HSE06 missed the measured gap by 0.3 eV on average, and was up to about 1 eV too narrow in ionic ones."}, "notes": ["Coordinates of k are in the reciprocal axes of the conventional cell."], "structure": {"cell": {"a": 6.8, "b": 7.019, "c": 9.12, "beta": 109.69}, "sites": [["Ba", "2e", 0.1975, 0.25, 0.4131], ["Ba", "2e", 0.2879, 0.25, 0.9593], ["Si", "2e", 0.6997, 0.25, 0.791], ["Se", "2e", 0.9063, 0.25, 0.6395], ["Se", "4f", 0.4849, 0.505, 0.7239], ["S", "2e", 0.8578, 0.25, 0.036]], "relaxed_in": "r²SCAN+rVV10", "starting_structure": "a calculated one, made by putting other elements into a structure from the Materials Project or the Crystallography Open Database and relaxing it with the learned potential PET-OMat"}, "values": {"band_gap_eV": 3.35, "gap_type": "indirect", "valence_top_at": "Γ", "conduction_bottom_at": "zone-boundary point k = (0.5, 0, 0)", "least_direct_gap_eV": 3.38, "least_direct_gap_at": "zone-boundary point k = (0.5, 0, 0)", "band_gap_with_spin_orbit_eV": 3.32}, "ground_state": {"method": "r²SCAN+rVV10", "program": "dft", "energy_above_hull_meV_per_atom": 27, "band_gap_eV": 2.88, "magnetic_order": "none"}, "notes_on_the_results": {"notes": ["The gap with spin–orbit coupling is HSE06's, less the 0.03 eV that the coupling takes from the gap in r²SCAN on this structure."]}, "run_times": {"this_property": ["HSE06 single point with band energies (14 atoms, 24 k-points, bands at 4 k-points): 33 s on 16 vCPUs (AMD EPYC).", "r²SCAN single point, 2 runs (14 atoms): 11 s (24 k-points) and 24 s (96 k-points) on 4 vCPUs (AMD EPYC).", "r²SCAN single point with band energies (14 atoms, 24 k-points, bands at 85 k-points): 15 s on 16 vCPUs (AMD EPYC).", "r²SCAN single point with band energies, 3 runs (14 atoms, 24 k-points): from 15 s (bands at 10 k-points) to 23 s (bands at 24 k-points) on 4 vCPUs (AMD EPYC), summing to 57 s.", "r²SCAN+SOC single point with band energies (14 atoms, 24 k-points, with a search for the band edges over many further k-points): 27 s on 16 vCPUs (AMD EPYC).", "Together these used 26 vCPU-minutes.", "Of these, the runs added for a study of the band edges with spin–orbit coupling (methods run: r²SCAN, r²SCAN+SOC) used 17 vCPU-minutes.", "A calculation may also rest on runs that weren't added for it."]}}